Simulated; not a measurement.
{"material": "amorphous Fe₅₆B₂₂P₂₂", "nominal_atomic_percent": {"B": 22.0, "Fe": 56.0, "P": 22.0}, "how_its_cells_were_made": "The learned potential PET-OMat-S 1.0 cooled 4 melts of about 100 atoms (starting temperature 2000 to 2300 K) at 56 to 64 K/ps, with its pressure corrected to DFT's, to 45% of their starting temperature, and then to 300 K in a few ps. VASP, in r²SCAN at one k-point, with collinear spin from a ferromagnetic start, then relaxed each glass's atoms and volume at 0 K. So fast a quench leaves more disorder than a real glass has, and the composition may really crystallise or unmix.", "cell": "Number 3 of 4. One cell's values scatter about the glass's.", "atoms_in_the_cell": {"B": 22, "Fe": 56, "P": 22}, "structure": {"method": "A learned potential's quench, relaxed in r²SCAN by VASP.", "cubic_cell_side_angstrom": 10.237, "positions_angstrom": {"B": [[5.58, 8.06, 3.66], [3.11, 9.25, 4.88], [1.08, 5.82, 6.15], [3.93, 5.18, 6.0], [0.38, 6.78, 4.79], [4.91, 3.01, 3.95], [7.29, 6.44, 2.78], [4.83, 6.63, 4.7], [10.04, 7.67, 3.23], [8.19, 7.87, 3.44], [0.29, 9.48, 6.24], [0.73, 7.63, 6.33], [5.03, 1.2, 1.04], [7.41, 0.27, 2.34], [1.6, 6.93, 3.31], [4.88, 2.39, 7.28], [4.11, 1.13, 2.49], [6.78, 3.33, 3.87], [7.21, 5.01, 3.75], [2.36, 4.65, 5.47], [3.37, 8.72, 1.41], [8.11, 9.46, 1.07]], "Fe": [[2.23, 9.04, 6.96], [2.79, 6.94, 5.55], [9.08, 8.22, 5.29], [4.84, 2.01, 9.34], [4.83, 8.57, 5.55], [0.57, 1.73, 3.41], [1.62, 4.35, 10.12], [9.06, 5.9, 3.72], [5.39, 6.58, 6.79], [6.76, 3.06, 7.79], [8.32, 1.78, 3.7], [8.08, 4.61, 9.13], [0.45, 6.11, 1.73], [9.24, 6.2, 6.81], [2.99, 8.62, 9.58], [2.74, 2.14, 7.8], [6.61, 0.29, 0.18], [0.49, 1.12, 7.35], [5.6, 4.42, 2.54], [3.57, 7.78, 3.25], [4.47, 0.74, 4.49], [1.29, 8.49, 1.87], [10.14, 3.67, 1.93], [6.28, 2.04, 5.48], [2.67, 6.7, 0.81], [5.21, 9.54, 2.21], [8.46, 0.23, 6.57], [3.83, 3.07, 5.7], [5.46, 4.29, 10.18], [8.72, 1.7, 8.94], [6.91, 6.93, 4.72], [1.15, 5.08, 4.02], [9.87, 8.49, 7.99], [0.94, 1.6, 9.96], [8.01, 3.99, 5.47], [9.26, 9.58, 2.76], [8.7, 7.53, 1.46], [6.96, 9.61, 4.15], [6.07, 1.73, 2.74], [7.64, 3.61, 1.78], [4.77, 4.4, 7.79], [6.23, 8.86, 8.09], [5.73, 4.68, 5.2], [9.86, 9.55, 0.03], [3.64, 5.06, 3.75], [6.74, 6.14, 0.86], [4.27, 0.47, 6.97], [1.22, 8.66, 4.45], [3.93, 3.0, 1.65], [0.17, 4.0, 6.24], [1.43, 6.78, 8.27], [3.1, 0.47, 0.69], [1.86, 0.62, 5.28], [2.63, 10.14, 3.0], [8.79, 1.46, 1.22], [2.32, 4.57, 7.52]], "P": [[9.82, 3.32, 9.98], [6.94, 2.49, 10.01], [0.55, 7.52, 10.19], [1.7, 2.64, 5.82], [4.68, 10.08, 9.21], [8.14, 9.83, 8.77], [7.08, 5.2, 7.15], [2.08, 4.51, 2.09], [8.74, 2.41, 6.87], [4.04, 8.0, 7.73], [6.5, 8.32, 0.66], [9.76, 0.23, 4.74], [0.84, 0.48, 1.61], [2.86, 2.61, 9.96], [3.4, 5.51, 9.31], [7.54, 7.62, 6.81], [1.46, 10.02, 8.91], [9.65, 3.67, 4.11], [0.13, 4.94, 8.29], [8.83, 5.33, 0.87], [4.6, 6.19, 1.72], [6.26, 10.15, 6.21]]}}, "density": {"method": "The volume that VASP's r²SCAN gave after the learned potential's quench.", "known_error": "Against 31 measured amorphous metals it was 3% high on average, and its root-mean-square error in a change was 9%.", "g_per_cm3": 6.26}}